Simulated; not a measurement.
{"formula": "ZrCuAs2", "space_group": "I4/mmm", "property": "electric field gradients and quadrupole couplings", "method": {"name": "r²SCAN", "program": "dft", "known_error": "In our tests on 74 crystals, 83 quadrupole couplings of various elements lay typically 10% from the measured ones, and within 25% four times in five, though small ones can be far off."}, "notes": ["The gradients are for atoms at rest. Vzz is the tensor's principal value of largest size. A coupling is the size of eQVzz/h, for the isotope's tabulated quadrupole moment Q (Stone, IAEA, INDC(NDS)-0833, 2021). A site's number counts its element's sites in the structure's order."], "caution": "Some of these results are doubtful; see the notes after them.", "structure": {"cell": {"a": 3.733, "c": 19.505}, "sites": [["Zr", "4e", 0, 0, 0.1154], ["Cu", "4d", 0, 0.5, 0.25], ["As", "4c", 0, 0.5, 0], ["As", "4e", 0, 0, 0.3365]], "relaxed_in": "r²SCAN", "starting_structure": "a calculated one from the Alexandria database"}, "values": {"sites": {"Zr": {"Vzz_1e21_V_per_m2": 2.14, "asymmetry": 0.0, "isotope": "91Zr", "quadrupole_coupling_size_MHz": 9.12, "highest_NQR_line_MHz": 2.73}, "Cu": {"Vzz_1e21_V_per_m2": 0.42, "asymmetry": 0.0, "Vzz_axis": "along c", "isotope": "63Cu", "quadrupole_coupling_size_MHz": 2.24, "highest_NQR_line_MHz": 1.12}, "As1": {"Vzz_1e21_V_per_m2": -16.3, "asymmetry": 0.11, "isotope": "75As", "quadrupole_coupling_size_MHz": 123, "highest_NQR_line_MHz": 61.5}, "As2": {"Vzz_1e21_V_per_m2": 6.66, "asymmetry": 0.0, "isotope": "75As", "quadrupole_coupling_size_MHz": 50.1, "highest_NQR_line_MHz": 25.0}}}, "ground_state": {"method": "r²SCAN", "program": "dft", "energy_above_hull_meV_per_atom": 106, "magnetic_order": "none"}, "notes_on_the_results": {"notes": ["By Löwdin's projections, Cu's d orbitals hold 9.75 electrons, and dxy + dx²−y² − (dxz + dyz)/2 − dz² is +0.02, with z along the axis of Vzz. These counts move charge from anions to cations, so they compare only between sites with like neighbours, and to about 0.03 electron. A positive imbalance makes Vzz more positive, but uneven p orbitals, which aren't counted, often outweigh it.", "At Zr, As1 and As2, a coarser mesh of k-points may change the gradient by up to a quarter, or by 0.04 × 10²¹ V/m² where it is small."]}, "run_times": {"this_property": ["r²SCAN single point with electric field gradients (8 atoms, 3,125 k-points): 14 s on 16 vCPUs (Intel Xeon).", "r²SCAN single point with electric field gradients (8 atoms, 1,600 k-points): 17 s on 4 vCPUs (AMD EPYC).", "r²SCAN single point (8 atoms, 675 k-points): 12 s on 4 vCPUs (AMD EPYC).", "Together these used 5.7 vCPU-minutes."]}}